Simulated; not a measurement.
{"formula": "Sr2PtCu3Ga4", "space_group": "P-4m2", "property": "Bader charges", "method": {"name": "r²SCAN, with Bader's analysis of the density", "program": "our DFT code", "known_error": "In our tests on over 100 crystals, our DFT code's and VASP's mean charges of an element differed by 0.01 e in the median, and by about 0.3 e at most, in perchlorates, where our DFT code's match a calculation with all the electrons."}, "notes": ["Sites are numbered by element in the order of the structure's list, and are given only where an element's atoms differ by 0.05 e or more.", "A Bader charge is not an oxidation state: in a salt it's usually smaller, and in an alloy it also counts how the atoms share the space.", "Our own script averages the atoms' charges, and gives any maximum of the density on a bond between two like atoms of a non-metal or metalloid to those atoms.", "Electrons between the atoms, as in an electride, count as an atom's unless the density has a maximum there.", "The values leave out spin–orbit coupling."], "structure": {"cell": {"a": 4.25, "c": 10.499}, "sites": [["Sr", "2g", 0, 0.5, 0.2515], ["Pt", "1a", 0, 0, 0], ["Cu", "1b", 0.5, 0.5, 0], ["Cu", "2g", 0, 0.5, 0.6293], ["Ga", "1c", 0.5, 0.5, 0.5], ["Ga", "1d", 0, 0, 0.5], ["Ga", "2g", 0, 0.5, 0.8735]], "relaxed_in": "r²SCAN", "starting_structure": "a calculated one from the Alexandria database"}, "values": {"mean_charges_e": {"Sr": 1.38, "Pt": -1.2, "Cu": -0.45, "Ga": -0.05}, "charges_of_unlike_sites_e": {"Cu1": -0.19, "Cu2": -0.58, "Ga1": -0.13, "Ga2": -0.14, "Ga3": 0.04}, "mean_basin_volumes_Å3": {"Sr": 18.2, "Pt": 25.1, "Cu": 17.9, "Ga": 18.6}}, "ground_state": {"method": "r²SCAN", "program": "our DFT code", "energy_above_hull_meV_per_atom": 56, "magnetic_order": "none"}, "run_times": {"this_property": ["Our DFT code, r²SCAN single point with Bader charges (10 atoms, 486 k-points): 50 s on 4 vCPUs (AMD EPYC)."]}}